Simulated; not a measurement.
{"formula": "Sr2CuAu3Ge4", "space_group": "P-4m2", "property": "orbital make-up of the electronic states", "method": {"name": "r²SCAN, with Löwdin's projections of the states", "program": "our DFT code", "known_error": "In our tests on 61 crystals, our DFT code and VASP agreed within 0.05 eV on a centre and 1 point on a share nine times in ten, but another choice of orbitals often changes a share by 10 to 60% of itself, and typically moves a centre by 0.1 eV, or by 0.3 for an early metal's d and 0.7 for a metal's p."}, "notes": ["Our DFT code projects the states on free atoms' orbitals, made orthogonal by Löwdin's method, and our own script averages over energy, so counts and shares are approximate.", "A shell's centre is the mean energy of the middle 80% of its filled states, over all its element's atoms, and its marks are the means around their 10% and 90% points. Its count includes its share of the bonds, so a formally empty shell has one too.", "Energies are from the Fermi level, and states are counted down to −12 eV, or −17 for Ge 4s and Ge 4p. A shell may have gaps between its marks, so its centre is a mean and needn't be a level. Weight in a distant band can pull a mark far out, and the centre too.", "Densities of states are of both spins, and are converged to about 5%, except beside narrow peaks and in dips. Those at the Fermi level are averaged over about 0.1 eV, so beside a steep edge they take in its tail.", "The rest of the states lies in shells that aren't named, such as most elements' outer s, or in no orbital, as between the atoms. Most metals' empty p shells aren't projected on, so their neighbours' counts and shares take in part of that weight.", "The empty d shell of Sr is projected on for the shares, and not for the counts.", "The d shell of Sr is wide enough to take in part of the neighbours' states, so its weight at the Fermi level can be too high.", "These states are calculated without spin–orbit coupling, which would split Au 5d."], "values": {"filled_shells": {"Cu 3d": {"electrons_per_atom": 9.7, "centre_eV": -2.9, "lower_mark_eV": -3.5, "upper_mark_eV": -2.0}, "Au 5d": {"electrons_per_atom": 9.6, "centre_eV": -5.23, "lower_mark_eV": -6.3, "upper_mark_eV": -3.5}, "Ge 4s": {"electrons_per_atom": 1.7, "centre_eV": -8.44, "lower_mark_eV": -10.7, "upper_mark_eV": -2.4}, "Ge 4p": {"electrons_per_atom": 3.2, "centre_eV": -3.09, "lower_mark_eV": -6.5, "upper_mark_eV": -0.5}}, "states_at_the_fermi_level_per_eV_per_atom": 0.35, "mean_states_per_eV_per_atom_in_ranges_from_the_fermi_level": {"−1.5 to 0 eV": 0.46, "−0.3 to 0 eV": 0.42, "0 to 0.3 eV": 0.34, "0 to 1.5 eV": 0.29}, "shares_at_the_fermi_level_percent": {"Ge 4p": 53, "Sr 4d": 17, "Au 5d": 10, "Ge 4s": 6, "Cu 3d": 4, "the rest": 9}, "states_at_the_fermi_level_per_eV_per_atom_of_its_element": {"Sr 4d": 0.3, "Cu 3d": 0.16, "Au 5d": 0.11, "Ge 4s": 0.057, "Ge 4p": 0.46}}, "structure": {"cell": {"a": 4.408, "c": 10.718}, "sites": [["Sr", "2g", 0, 0.5, 0.2425], ["Cu", "1a", 0, 0, 0], ["Au", "1b", 0.5, 0.5, 0], ["Au", "2g", 0, 0.5, 0.6364], ["Ge", "1c", 0.5, 0.5, 0.5], ["Ge", "1d", 0, 0, 0.5], ["Ge", "2g", 0, 0.5, 0.8754]], "relaxed_in": "r²SCAN", "starting_structure": "a calculated one from the Alexandria database"}, "ground_state": {"method": "r²SCAN", "program": "our DFT code", "energy_above_hull_meV_per_atom": 22, "magnetic_order": "none"}, "notes_on_the_results": {"notes": ["Within 1.5 eV of the Fermi level the density of states, per eV and atom and averaged over about 0.1 eV, is highest (0.54) at −1.10 eV. Within 1.5 eV of the Fermi level it is lowest (0.22) at +1.05 eV."]}, "run_times": {"this_property": ["Our DFT code, r²SCAN single point with density of states, 2 runs (10 atoms, 256 k-points, 1,350-point k-mesh for the density of states): 38 to 40 s each on 16 vCPUs (AMD EPYC).", "Of these, the runs added for the analysis of the shells (methods run: r²SCAN) used 10 vCPU-minutes.", "Of these, the runs added for the analysis of the Fermi level (methods run: r²SCAN) used 11 vCPU-minutes.", "A calculation may also rest on runs that weren't added for it."]}}